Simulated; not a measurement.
{"formula": "LaInS2", "space_group": "R3m", "property": "band gap", "method": {"name": "HSE06, without phonons or spin–orbit coupling, but for the values that name the coupling", "program": "dft", "known_error": "In our tests on 150 semiconductors to which it gave 1 to 4 eV, HSE06 missed the measured gap by 0.3 eV on average, and was up to about 1 eV too narrow in ionic ones."}, "notes": ["Coordinates of k are in the reciprocal axes of the conventional cell."], "values": {"band_gap_eV": 1.95, "gap_type": "indirect", "valence_top_at": "zone-boundary point k = (0, 0, 1.5)", "conduction_bottom_at": "zone-boundary point k = (0.5, 0, 0.5)", "least_direct_gap_eV": 2.6, "least_direct_gap_at": "zone-boundary point k = (0, 0, 1.5)", "band_gap_with_spin_orbit_eV": 1.93}, "structure": {"cell": {"a": 4.24, "c": 22.109}, "sites": [["La", "3a", 0, 0, 0], ["In", "3a", 0, 0, 0.1721], ["S", "3a", 0, 0, 0.3976], ["S", "3a", 0, 0, 0.5912]], "relaxed_in": "r²SCAN+rVV10", "starting_structure": "a calculated one from the Alexandria database"}, "ground_state": {"method": "r²SCAN+rVV10", "program": "dft", "energy_above_hull_meV_per_atom": 167, "band_gap_eV": 1.62, "magnetic_order": "none"}, "notes_on_the_results": {"notes": ["The gap with spin–orbit coupling is HSE06's, less the 0.02 eV that the coupling takes from the gap in r²SCAN on this structure."]}, "run_times": {"this_property": ["HSE06 single point with band energies (4 atoms, 81 k-points, bands at 6 k-points): 13 s on 16 vCPUs (AMD EPYC).", "r²SCAN single point, 2 runs (4 atoms): 5 s (81 k-points) and 8 s (392 k-points) on 4 vCPUs (Intel Xeon).", "r²SCAN single point with band energies, 3 runs (4 atoms, 81 k-points): from 5 s (bands at 11 k-points) to 8 s (bands at 68 k-points) on 4 vCPUs (Intel Xeon), summing to 19 s.", "r²SCAN+SOC single point with band energies (4 atoms, 81 k-points, with a search for the band edges over many further k-points): 8 s on 16 vCPUs (AMD EPYC).", "Together these used 7.7 vCPU-minutes.", "Of these, the runs added for a study of the band edges with spin–orbit coupling (methods run: r²SCAN, r²SCAN+SOC) used 4.3 vCPU-minutes.", "A calculation may also rest on runs that weren't added for it."]}}